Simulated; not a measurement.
{"subject": "Diffusion of one Ge adatom on monolayer 1T-PtS₂", "series": ["Adatoms on monolayer 1T-PtS₂, in which the adatom changes", "Ge adatoms on free-standing monolayers, in which the monolayer changes"], "substrate": "The cell has Pt₁₆S₃₂ and one adatom, in 14.09 × 14.09 Å at 60°, and is 18.0 Å high. The sheet is free-standing, with no atom held, and its unstrained r²SCAN+rVV10 lattice constant is 3.523 Å. The clean slab was relaxed in each semilocal method, also from one random shake, which found nothing lower by over 0.02 eV.", "method": {"r²SCAN+rVV10": "Plane-wave PAW in the DFT code, with a cutoff of 570 eV (the middle of a smooth one), 2 × 2 k-points centred on Γ, Gaussian smearing of 0.01 eV extrapolated to zero, and a dipole correction. Spin is collinear, with a free moment. Each site and saddle is converged to 0.03 eV/Å on DFT's own forces, and each saddle's DFT curvature along its path is negative or nearly zero, unless a doubt says otherwise. Forces had an SCF tolerance of 1e-6 eV an atom, which is looser than the default. Each energy had the default, and the program's search for lower electronic states.", "rev-vdW-DF2": "Converged in the same way at its own lattice constant (+0.8%), with a cutoff of 420 eV. Its points began at r²SCAN+rVV10's, and it had no search of its own for other sites or paths.", "PBEsol": "Converged in the same way at its own lattice constant (+0.3%), with a cutoff of 420 eV. Its points began at r²SCAN+rVV10's, and it had no search of its own for other sites or paths.", "HSE06+D3(BJ)": "Single points on r²SCAN+rVV10's structures, at 420 eV, with the search for lower electronic states. D3 has its published weights, under which its coefficients can jump along a path, so the barriers are HSE06's without it. Only each route's highest saddle was repeated.", "search": "The learned potential PET-MAD-S v1.6.0 and then PET-OMat-S v1.0.0, corrected to this case's 61 r²SCAN+rVV10 points, proposed the structures. From 8 unlike places it found 3 sites and traced 5 paths between sites. Exchange with the surface's atoms isn't covered. Every energy here is DFT's, but which sites a saddle joins, and the stability of each point in other directions, rest on that corrected potential.", "left_out": "The energies have no zero-point or thermal part, and no spin–orbit coupling. The cell is neutral, and the surface has no defects but those named."}, "known_errors": ["Against 87 measured barriers on flat faces, mostly of metals, r²SCAN+rVV10's median error is 26% (0.08 eV), more often too high than too low, which misses our mark of 20%. Between cases that share an adatom or a substrate and differ by over 0.1 eV, it has the right order in 169 of 186 pairs, with a mean error of 47% of the mean difference. The measurements have errors too, and those of different laboratories sometimes differ severalfold. Only 9 of them aren't on metals (Ge(001), Si(001), TiO2(110), graphene), and there the median error is 31% (0.09 eV), or 26% in PBEsol.", "Against 26 measured adsorption energies of metal atoms, nearly all on metals, r²SCAN+rVV10's median error is 26% (0.53 eV; always guessing the measured median gives 15%), and it binds too strongly in 21. That misses our mark of 10%.", "A harder search from other starts, begun on another potential, was made for 10 random cases of this sort. It changed 1 of 8 barriers by over 0.03 eV (+0.03 eV), and 1 more had a value in only one of the searches. Rearranged structures are only met by chance, and it met one over 0.1 eV below the usual search's lowest in none of those cases. In one its lowest site was 0.4 eV (15%) higher.", "In 5 random cases on sheets, a wider cell changed barriers by a mean of 0.01 eV (2% of their mean size) and at most 0.02 eV, and adsorption energies by a mean of 0.03 eV (1% of their mean size) and at most 0.08 eV. In 1 case the larger cell gave no barrier."], "meanings": "An adsorption energy is from the clean slab and the free atom, and is negative where the atom binds. A barrier for hopping is the highest saddle on the lowest route that was found from the adatom's lowest site to a copy of it, less that site's energy. A structure counts as rearranged, and not as a site, if an atom of the slab has left its place, or if the adatom lies over 2 Å below where it would touch the slab from above (by covalent radii).", "doubts": ["Some of these results are doubtful; see the notes after them."], "energies_eV": {"barrier for hopping, in the easiest direction": {"r²SCAN+rVV10": 0.112, "rev-vdW-DF2": 0.115, "PBEsol": 0.164, "HSE06": 0.087}, "adsorption energy": {"r²SCAN+rVV10": -1.843, "rev-vdW-DF2": -1.998, "PBEsol": -2.218, "HSE06+D3(BJ)": -1.782}}, "agreement_between_methods": ["The barrier for hopping spans 0.077 eV among these 4 methods, or 64% of their mean size.", "The adsorption energy spans 0.436 eV among these 4 methods, or 22% of their mean size.", "They agree on the sign of each energy that more than one of them gives."], "rates_per_second": {"about": "At 25, 100, 250 and 400 °C, for crossing one copy of that saddle from the site that its barrier counts from, by transition-state theory with no tunnelling or recrossing. Every method takes r²SCAN+rVV10's prefactors, which treat the adatom alone, on a held slab, as a quantum harmonic oscillator. The prefactors haven't been checked against measurements, and an error of 0.1 eV in a barrier changes a rate 49-fold at 25 °C and 5.6-fold at 400 °C.", "hopping, in the easiest direction": {"prefactor": "2.1e12, 2.1e12, 2.1e12, 2.1e12 (from vibrations of 1.8, 3.4 and 5.2 THz at the site, and 3.2 and 4.8 THz across the saddle)", "note": "The barrier is under 3 kT from 100 °C in HSE06, and from 250 °C in r²SCAN+rVV10 and rev-vdW-DF2, and from 400 °C in PBEsol. The motion is then no longer by separate hops, and the rate is only a scale.", "r²SCAN+rVV10": "2.7e10, 6.5e10, 1.7e11, 3.0e11", "rev-vdW-DF2": "2.4e10, 5.9e10, 1.6e11, 2.9e11", "PBEsol": "3.6e9, 1.3e10, 5.5e10, 1.2e11", "HSE06": "7.1e10, 1.4e11, 3.0e11, 4.7e11", "fastest_over_slowest": "20, 11, 5.5, 3.8"}}, "routes_in_r²SCAN+rVV10": {"barrier for hopping, in the easiest direction": "Routes of this height span the whole plane. On the corrected potential one of them has 3 moves, of 1.2, 1.3 and 1.4 Å, and advances by (1.8, 3.1) Å."}, "sites_and_saddles_in_r²SCAN+rVV10": {"lowest site": {"place": "0.7 Å from the site above Pt", "nearest_neighbours_A": "2 S at 2.35, 1 Pt at 2.89", "height_over_the_clean_slab's_outermost_atom_A": 1.63, "most_displaced_atom_of_the_slab": "S, by 0.13 Å", "adatom's_Bader_charge_e": 0.68, "adatom's_Hirshfeld_moment_muB": 0.0, "highest_filled_and_lowest_empty_level_at_the_sampled_k_points_from_the_vacuum_eV": {"r²SCAN+rVV10": [-4.92, -4.52], "HSE06+D3(BJ)": [-4.91, -4.31]}, "atoms_around_the_adatom_A": "Ge 0.00 0.00 0.00; S -0.56 -1.71 -1.51; S 1.20 1.34 -1.51; Pt -0.64 0.37 -2.79; S -2.42 1.40 -1.56; S 2.93 -1.69 -1.59; Pt 1.17 -2.70 -2.83; Pt 2.93 0.34 -2.83"}, "saddle of the hop": {"energy_over_the_lowest_site_eV": 0.112, "place": "0.4 Å from the site above a chalcogen of the lower plane", "nearest_neighbours_A": "2 S at 2.42, 1 S at 2.88", "height_over_the_clean_slab's_outermost_atom_A": 1.72, "most_displaced_atom_of_the_slab": "S, by 0.12 Å", "adatom's_Bader_charge_e": 0.69, "adatom's_Hirshfeld_moment_muB": 0.16, "highest_filled_and_lowest_empty_level_at_the_sampled_k_points_from_the_vacuum_eV": {"r²SCAN+rVV10": [-4.94, -4.74], "HSE06+D3(BJ)": [-4.91, -4.65]}, "adatom's_rough_share_of_the_motion_along_the_path": 0.88, "atoms_around_the_adatom_A": "Ge 0.00 0.00 0.00; S -1.34 -1.16 -1.65; S 0.33 1.74 -1.65; S 2.05 -1.18 -1.65; Pt -1.45 0.83 -2.96; Pt 2.10 0.82 -2.95; Pt 0.34 -2.23 -2.95; S -3.21 1.85 -1.70"}}, "clean_surface": {"band_edges_on_a_Γ_centred_3x3_mesh_from_the_vacuum_eV": {"r²SCAN+rVV10": [-6.68, -4.6], "HSE06+D3(BJ)": [-7.04, -4.33]}, "the_same_at_the_k_points_of_the_adatom's_runs,_which_can_miss_the_edges": {"r²SCAN+rVV10": [-6.68, -4.6], "HSE06+D3(BJ)": [-7.08, -4.33]}}, "free_atom": {"moment_muB": {"r²SCAN+rVV10": 2.0, "rev-vdW-DF2": 2.0, "PBEsol": 2.0, "HSE06+D3(BJ)": 2.0}}, "notes_on_the_results": {"doubts": ["For the saddle of the hop, the program warned in r²SCAN+rVV10 that it couldn't confirm the electronic state as the lowest."]}, "run_times": ["r²SCAN+rVV10 scan of a sheet's lattice constant in the DFT code (3 atoms): 19 s on 8 vCPUs (AMD EPYC).", "r²SCAN+rVV10 relaxation of a clean slab (48 atoms): 124 s on 16 vCPUs (AMD EPYC).", "search for sites and paths on the learned potential PET-MAD-S v1.6.0 (49 atoms): 54 s on 8 vCPUs (AMD EPYC).", "r²SCAN+rVV10 single points that steer the search in the DFT code, 6 runs (49 atoms): 13 to 29 s each on one H100.", "search for sites and paths on the learned potential PET-OMat-S v1.0.0, corrected to the DFT points so far, 4 runs (49 atoms): 70 to 174 s each on 8 vCPUs (AMD EPYC, Intel Xeon).", "r²SCAN+rVV10 points that settle a minimum, and its search for lower states, in the DFT code, 3 runs (49 atoms): 56 to 108 s each on one H100.", "r²SCAN+rVV10 points that settle a saddle, and its search for lower states, in the DFT code, 2 runs (49 atoms): 57 to 83 s each on one H100.", "r²SCAN+rVV10 single point of a clean slab, with the search for lower states, in the DFT code (48 atoms): 245 s on 16 vCPUs (AMD EPYC 9755).", "r²SCAN+rVV10 states of a free atom in the DFT code (1 atoms): 449 s on 8 vCPUs (Intel Xeon).", "r²SCAN+rVV10 single point of a clean slab, for its band edges, in the DFT code (48 atoms): 8 s on one H100.", "r²SCAN+rVV10 single points for the adatom's vibrations in the DFT code, 2 runs (49 atoms): 17 to 26 s each on one H100.", "rev-vdW-DF2 scan of a sheet's lattice constant in the DFT code (3 atoms): 51 s on 8 vCPUs (Intel Xeon).", "rev-vdW-DF2 relaxation of a clean slab, 2 runs (48 atoms): 15 to 245 s each on 16 vCPUs (Intel Xeon).", "rev-vdW-DF2 single point of a clean slab, with the search for lower states, in the DFT code (48 atoms): 75 s on 16 vCPUs (AMD EPYC 9755).", "rev-vdW-DF2 states of a free atom in the DFT code (1 atoms): 137 s on 8 vCPUs (AMD EPYC 9755).", "rev-vdW-DF2 points that settle a minimum, and its search for lower states, in the DFT code (49 atoms): 45 s on one H100.", "rev-vdW-DF2 points that settle a saddle, and its search for lower states, in the DFT code, 2 runs (49 atoms): 63 to 80 s each on one H100.", "PBEsol scan of a sheet's lattice constant in the DFT code (3 atoms): 34 s on 8 vCPUs (Intel Xeon).", "PBEsol relaxation of a clean slab, 2 runs (48 atoms): 13 to 53 s each on 16 vCPUs (AMD EPYC, Intel Xeon).", "PBEsol single point of a clean slab, with the search for lower states, in the DFT code (48 atoms): 61 s on 16 vCPUs (AMD EPYC 9755).", "PBEsol states of a free atom in the DFT code (1 atoms): 44 s on 8 vCPUs (Intel Xeon).", "PBEsol points that settle a minimum, and its search for lower states, in the DFT code (49 atoms): 28 s on one H100.", "PBEsol points that settle a saddle, and its search for lower states, in the DFT code, 2 runs (49 atoms): 28 to 56 s each on one H100.", "HSE06+D3(BJ) single point of a clean slab, with the search for lower states, in the DFT code (48 atoms): 33 s on one H100.", "HSE06+D3(BJ) states of a free atom in the DFT code (1 atoms): 88 s on 8 vCPUs (AMD EPYC).", "HSE06+D3(BJ) single point of a clean slab, for its band edges, in the DFT code (48 atoms): 9 s on one H100.", "HSE06+D3(BJ) single points, with the search for lower states, in the DFT code (49 atoms): 125 s on one H100."]}